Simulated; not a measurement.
{"formula": "UPuN2", "space_group": "R-3m", "property": "optical response and colour of a metal", "method": {"name": "r²SCAN", "program": "dft", "known_error": "In our tests on 21 metals, its reflectance near 633 nm missed the measured one by 4 percentage points in the median, but by 19 to 28 in copper, TiN and AuAl₂, and in an earlier test by 38 in VN."}, "notes": ["The spectrum is that of independent particles, without local fields or spin–orbit coupling. The free electrons' damping isn't calculated, but taken as 0.1 eV. The transitions between bands are smeared by 0.1 eV, and their lifetimes, which would smooth peaks and dips, are left out.", "A reflectance is a flat surface's at normal incidence, and the colour is that of its mirror reflection in daylight. They and ε are means over polarisations. The film is free-standing and has that mean ε, and the sunlight is AM1.5G. The sphere is far smaller than the wavelength, and a value for a range is a mean over photon energy. The dip is the lowest clear local minimum from 390 to 750 nm, and its place is only rough.", "The lowest plasmon is taken as the first energy at which ε₁ rises through zero with an ε₂ under 2, or under 5 if that zero is sharp. The strongest peak of energy loss can lie far higher. Over 8 eV ε₁ often grazes zero, so the plasmon can be many eV wide, and another zero could have counted. Its energy hasn't been tested against measurement.", "The remaining notes are on the crystal's structure and ground state.", "A partly filled 5f shell has several states in r²SCAN, and a calculation can end in one that is up to 0.1 eV per atom above the lowest, with another gap and another ranking of the magnetic orders. In our tests, r²SCAN's volumes for metals with moments on uranium, plutonium or americium ran from 6% too small to 15% too large. In our tests against measurement, r²SCAN bound U₂N₃ too strongly, by 0.12 to 0.15 eV per atom, though it had UN's formation energy right.", "The ground state's moments on uranium and plutonium are the spins alone, without the orbital moments that spin–orbit coupling brings. The real moments on uranium and plutonium, and their order, may be quite different, and in many such metals they vanish.", "r²SCAN can give a metal moments that are too large, or that the real one lacks, and can choose the wrong order."], "caution": "The crystal's structure or ground state is in some doubt; see the notes after the results.", "values": {"unscreened_plasma_energy_of_free_electrons_eV": 2.37, "least_unscreened_plasma_energy_over_polarisations_eV": 2.17, "polarisation_of_plasmon_and_onset": "along c", "lowest_plasmon_eV": 16.02, "interband_onset_eV": null, "reflectance_percent": {"450 nm": 36, "550 nm": 44, "633 nm": 41, "650 nm": 41}, "permittivity_at_633_nm": {"ε1": 3.8, "ε2": 13}, "dip_in_reflectance": {"wavelength_nm": 630, "reflectance_percent": 41}, "interband_ε2": {"0.5 eV": 19, "0.75 eV": 23, "1 eV": 15, "1.25 eV": 19, "1.5 eV": 28, "2 eV": 13, "3 eV": 6.6, "5 eV": 8.9}, "colour_CIELAB": {"L*": 72, "a*": -7, "b*": 8, "C*": 10}, "sunlight_absorbed_by_an_opaque_piece_percent": 54, "daylight_through_a_10_nm_film_percent": 33, "width_of_hyperbolic_range_eV": 0.0, "absorption_of_a_small_sphere_in_water_um2_per_um3": {"400 to 700 nm": 19, "700 to 1350 nm": 5.6}, "mean_interband_ε2_from_800_to_2500_nm": 20}, "structure": {"cell": {"a": 3.456, "c": 17.334}, "sites": [["U", "3a", 0, 0, 0], ["Pu", "3b", 0, 0, 0.5], ["N", "6c", 0, 0, 0.2571]], "relaxed_in": "r²SCAN", "starting_structure": "a calculated one from the Materials Project"}, "ground_state": {"method": "r²SCAN", "program": "dft", "energy_above_hull_meV_per_atom": 0, "magnetic_order": "ferrimagnetic"}, "notes_on_the_results": {"notes": ["The free electrons' plasma energy is 2.37 eV (2.2 across c and 2.7 along c). The plasmon is given for light polarised along c, where the crystal conducts best. That polarisation's ε₁ first rises through zero at 0.90 eV, but with an ε₂ of 14 that is too damped to count as a plasmon. The lowest zero that is sharp, or has little loss, is the plasmon at 16.02 eV.", "Up to 8 eV, the mean ε₂ of the transitions between bands has local peaks of 23 at 0.7 eV, 28 at 1.4 eV and 9.5 at 4.6 eV. For light polarised along c, the ε₂ of the transitions between bands is already over 1 at 0.3 eV, the lowest energy that is looked at, so no onset is given. A clear window, in which it stays under 1 just above the plasmon, is looked for only where the plasmon lies under 5 eV.", "At 633 nm, by axis, ε is 2.9 + 15i across c and 5.8 + 7.2i along c. Depending on the polarisation, it reflects 46% across c and 30% along c, a contrast of 16 points.", "Between 0.5 and 5 eV, a small sphere of it in water absorbs with its most prominent peak at 2.88 eV, where its cross-section for each volume is 27 μm² per μm³ and ε is 1.3 + 7.1i for the polarisation that absorbs most. By 5 eV that cross-section has risen further, to 41. The sphere's plasmon needs ε₁ near −3.5 and a small ε₂.", "From 0.36 eV to 0.90 eV, ε₁ is negative for one polarisation and positive for another, and that is the widest of several such stretches. But to count as hyperbolic it has to be larger in size than ε₂ in both, and no such range is 0.05 eV wide. Within that stretch it comes nearest at 0.43 eV, where ε is 12 + 19i across c and −23 + 38i along c.", "These are the figures of the magnetic order that is given, and can change much with that order. The plasma energy and colour can be far off if the moments are false. Correlation, which makes the electrons of a narrow f band heavier, is left out, so the real plasma energies are probably lower. r²SCAN misplaces the f levels of uranium and Pu, so the transitions from or to them are unreliable.", "The remaining notes are on the crystal's structure and ground state.", "DFT can miss strong correlation in the 5f bands of uranium and plutonium, so the real states at the Fermi level may be quite different."]}, "run_times": {"this_property": ["r²SCAN single point with independent-particle optics (4 atoms, 4,000 k-points, 43 empty bands, k·p interpolation between the k-points, spin-polarised): 14 min on 16 vCPUs (Intel Xeon)."]}}